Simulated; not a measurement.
{"formula": "Y4C2O", "space_group": "Imma", "property": "Bader charges", "method": {"name": "r²SCAN, with Bader's analysis of the density", "program": "our DFT code", "known_error": "In our tests on over 100 crystals, our DFT code's and VASP's mean charges of an element differed by 0.01 e in the median, and by about 0.3 e at most, in perchlorates, where our DFT code's match a calculation with all the electrons."}, "notes": ["Sites are numbered by element in the order of the structure's list, and are given only where an element's atoms differ by 0.05 e or more.", "A Bader charge is not an oxidation state: in a salt it's usually smaller, and in an alloy it also counts how the atoms share the space.", "Our own script averages the atoms' charges, and gives any maximum of the density on a bond between two like atoms of a non-metal or metalloid to those atoms.", "Electrons between the atoms, as in an electride, count as an atom's unless the density has a maximum there."], "values": {"mean_charges_e": {"Y": 1.68, "C": -2.29, "O": -1.55}, "charges_of_unlike_sites_e": {"Y1": 1.61, "Y2": 1.75, "C1": -2.33, "C2": -2.26}, "mean_basin_volumes_Å3": {"Y": 16.5, "C": 19.7, "O": 15.9}, "electrons_outside_the_atoms_per_formula_unit": 0.6}, "structure": {"cell": {"a": 7.117, "b": 7.199, "c": 10.016}, "sites": [["Y", "8h", 0, 0.0167, 0.2494], ["Y", "8i", 0.2429, 0.25, 0.0055], ["C", "4a", 0, 0, 0], ["C", "4c", 0.25, 0.25, 0.25], ["O", "4b", 0, 0, 0.5]], "relaxed_in": "r²SCAN", "starting_structure": "a calculated one from the Alexandria database"}, "ground_state": {"method": "r²SCAN", "program": "our DFT code", "energy_above_hull_meV_per_atom": 40, "magnetic_order": "none"}, "notes_on_the_results": {"notes": ["The density has maxima away from the nuclei, whose 0.60 electrons per formula unit belong to no atom.", "The basins leave out 6% of the cell, where the density is under 0.001 electrons per bohr³ or belongs to no atom."]}, "run_times": {"this_property": ["Our DFT code, r²SCAN single point with Bader charges (14 atoms, 7×7×7 k-mesh): 11 s on 16 vCPUs (AMD EPYC)."]}}